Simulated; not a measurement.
{"material": "amorphous SiO₂/largely crystalline HfO₂ with an oxide layer of 75% Ce and 25% Ga", "family": "dipole layers between amorphous silica and largely crystalline hafnia", "design": {"dopant": "Ce", "codopant": "Ga", "share": 25}, "added_cations_1e14_per_cm2": {"Ce": 5.44, "Ga": 1.81}, "method": "Learned potentials made this structure. NEP89 quenched the two films, and PET-MAD relaxed them, and then, with every mass set to 25 u, melted the middle of the stack at 5000 K, held it at 3200 K for 4.5 ps, cooled it to 1400 K in 9 ps and then to 100 K, and relaxed it. r²SCAN at 500 eV (PAW, Γ point, dipole correction) then relaxed it for up to 12 steps, towards 0.12 eV/Å. Atoms tagged 0 stayed where the potentials put them, and those tagged 2 moved as one body. The undoped stacks' and crystalline oxides' values were calculated beforehand in the DFT code, with the same PAW files. A threshold shift is the vacuum step of a blank, which is the same stack with a layer of HfO₂, less this stack's.", "check_against_measurements": "This method missed its check: for six elements, differences between mean shifts were 0.32 V off, where 0.25 was allowed and predicting no change gives 0.44. That supports a large change's direction, and not its size. The other quantities are unchecked. No measured shift was compared for Ce. No measured shift was compared for Ga.", "limits": "There is no silicon channel, gate metal or fixed charge, and the layer was put at the interface by hand. The potentials have no explicit long-range electrostatics. PET-MAD's energies favour large dipoles more than r²SCAN's do, so it probably exaggerates differences between layers. The slab's free faces can set its gap. The melt's height is fixed by an assumed volume for each oxide, which the added thickness mostly repeats.", "note": "This is one small glass. Its step scatters from glass to glass by 0.6 to 1.2 V, depending on the layer, so only the mean of many is a prediction. A state's shares are as the DFT code divides it among the atoms, and another division would give other shares.", "zero_of_the_shifts": "The blank only adds HfO₂ to HfO₂, which should shift nothing, yet its vacuum step lies 0.26 ± 0.05 V from that of the stack with no layer, for an unknown cause. So the zero of these shifts is unsure by about that much, and those from the blank were mostly more negative than the measured ones.", "threshold_shift_of_all_cells_V": {"mean": -0.463, "standard_error": 0.065, "cells": 123, "mean_from_the_stack_with_no_layer": -0.201}, "r2SCAN": {"vacuum_step_hafnia_less_silica_eV": -1.887, "slab_gap_eV": 1.454, "highest_filled_state_shares": {"Si": 0.0, "O": 0.94, "Hf": 0.05, "Ga": 0.0, "Ce": 0.01}, "lowest_empty_state_shares": {"Si": 0.0, "O": 0.04, "Hf": 0.0, "Ga": 0.0, "Ce": 0.96}, "threshold_shift_V": 0.408, "largest_force_left_eV_per_angstrom": 0.117, "dopants": {"Ce": {"effective_coordination_number": 5.31, "oxygen_bond_angstrom": 2.244, "share_of_its_oxygens_on_Si": 0.71, "share_of_its_oxygens_on_Hf": 0.48}, "Ga": {"effective_coordination_number": 3.94, "oxygen_bond_angstrom": 1.851, "share_of_its_oxygens_on_Si": 1.0, "share_of_its_oxygens_on_Hf": 0.0}}, "Si_O_Si_bridges": 33, "oxygens_on_one_Si": 30, "O_O_bonds": 0}, "structure_from_the_learned_potentials": {"cell_angstrom": [10.5, 10.5, 29.0], "elements": "Si O Si O O O O O O Si O O Si O O O Si O O O Si O O O Si O O O O O Si O Si Si Si Si Si Si O O O O O Si Si O O O Si O O Si O Si Si O O Si O Si O O O O Si O O O O O Si O O Hf O O O O O O O O Hf Hf O Hf O O Hf O O O O O O O O O Hf Hf Hf Hf Hf Hf Hf O Hf O O O O O Hf Hf Hf Hf O O O Hf O O O Hf O O O Hf O O O O O Hf Hf O O O O Hf O Hf O O O O Ga O O O O O O O O O Ce Ce O Ce O Ce Ga O O Ce Ce", "tags": "00101001100001000111111100000101000011100011011011010110011001000110111021122122111211212121211222121211122111121121221122221122221212211212122111111111111111111111111", "positions_angstrom": [[4.132, 8.754, 5.78], [2.688, 8.373, 5.078], [1.678, 2.134, 13.568], [7.721, 10.191, 6.141], [0.49, 9.033, 14.605], [3.812, 10.216, 6.388], [1.936, 1.716, 5.898], [3.698, 1.337, 10.807], [5.741, 6.863, 11.228], [5.612, 3.394, 6.492], [0.353, 2.418, 7.988], [10.269, 0.332, 6.494], [8.254, 7.881, 8.315], [9.612, 2.863, 10.171], [8.756, 3.938, 7.75], [3.432, 5.638, 8.198], [9.342, 2.672, 8.581], [4.57, 4.059, 10.41], [2.119, 0.583, 13.874], [6.783, 2.561, 10.326], [4.207, 7.367, 11.267], [2.833, 3.108, 13.032], [0.536, 2.041, 12.373], [8.679, 2.478, 17.857], [0.407, 1.832, 6.45], [3.043, 1.366, 8.168], [9.001, 9.326, 8.298], [4.945, 4.82, 6.068], [0.233, 7.231, 5.399], [3.576, 7.759, 9.774], [9.237, 6.753, 5.838], [4.327, 8.817, 12.037], [8.638, 3.799, 6.123], [2.546, 6.866, 8.823], [3.883, 5.871, 6.643], [1.753, 7.31, 5.925], [10.469, 8.293, 13.255], [7.012, 2.256, 11.898], [1.614, 0.188, 10.069], [9.83, 2.774, 5.622], [2.514, 5.866, 5.748], [5.71, 3.415, 8.096], [5.666, 10.366, 17.184], [5.053, 0.974, 16.115], [7.04, 8.724, 5.922], [7.012, 5.362, 14.767], [1.223, 2.756, 15.014], [8.46, 1.379, 8.104], [5.951, 3.797, 9.635], [3.45, 6.758, 17.631], [4.424, 7.41, 6.668], [1.824, 6.662, 17.307], [5.634, 8.903, 5.118], [7.18, 6.327, 10.718], [7.192, 6.728, 15.633], [9.16, 6.843, 7.461], [8.917, 5.226, 5.41], [2.491, 1.479, 9.667], [7.953, 7.44, 9.821], [3.354, 1.25, 6.599], [6.888, 8.104, 7.443], [5.984, 2.21, 16.745], [7.098, 3.296, 5.826], [4.581, 2.198, 6.088], [8.854, 0.055, 7.254], [0.944, 8.661, 11.99], [1.778, 2.881, 10.157], [1.863, 7.658, 7.545], [8.09, 5.949, 11.999], [1.356, 6.382, 9.802], [0.454, 3.089, 11.087], [8.114, 7.74, 5.175], [9.15, 1.481, 23.868], [2.751, 3.536, 16.342], [7.974, 5.208, 20.265], [6.341, 1.479, 23.918], [9.151, 4.984, 23.865], [8.363, 10.266, 18.268], [1.411, 3.23, 22.106], [3.906, 8.48, 23.869], [2.838, 8.518, 20.333], [0.007, 8.755, 19.746], [3.599, 10.331, 19.639], [10.445, 10.228, 23.494], [8.774, 7.047, 15.504], [1.475, 3.19, 19.496], [3.901, 1.486, 23.864], [5.148, 1.166, 19.523], [7.779, 1.481, 22.395], [5.184, 8.013, 19.151], [3.942, 6.729, 21.909], [8.294, 10.063, 15.369], [9.157, 8.482, 23.868], [1.385, 6.53, 18.889], [0.283, 0.369, 16.576], [3.898, 4.984, 23.869], [6.34, 4.979, 23.919], [3.936, 3.237, 21.909], [10.056, 2.264, 16.412], [5.195, 6.73, 23.495], [2.06, 10.0, 15.83], [2.53, 4.981, 22.393], [8.746, 3.32, 19.742], [10.039, 6.8, 19.847], [4.76, 3.453, 19.802], [6.661, 3.231, 22.105], [10.448, 6.73, 23.49], [0.405, 4.545, 11.791], [1.212, 8.055, 16.756], [10.46, 1.79, 19.82], [6.575, 6.69, 17.171], [9.187, 3.229, 21.911], [3.554, 6.704, 19.719], [6.868, 1.254, 18.402], [7.778, 4.981, 22.394], [6.935, 6.793, 19.276], [9.19, 10.229, 21.911], [1.092, 4.981, 23.916], [5.682, 0.792, 14.642], [9.544, 10.462, 19.871], [1.091, 1.479, 23.922], [6.348, 8.482, 23.92], [6.665, 10.229, 22.103], [5.191, 3.231, 23.492], [6.292, 7.937, 15.006], [7.822, 8.248, 20.329], [6.666, 6.732, 22.108], [5.198, 10.229, 23.493], [1.414, 10.231, 22.106], [3.941, 10.227, 21.912], [8.868, 6.913, 18.336], [9.191, 6.732, 21.908], [5.241, 5.443, 19.719], [2.534, 8.482, 22.395], [2.527, 1.481, 22.395], [7.945, 1.388, 20.297], [2.744, 4.776, 20.319], [1.417, 6.732, 22.101], [3.148, 6.409, 12.03], [10.441, 3.229, 23.495], [3.041, 9.838, 17.811], [7.783, 8.481, 22.396], [1.098, 8.479, 23.918], [2.58, 1.494, 20.234], [7.979, 3.263, 12.741], [3.622, 8.94, 15.29], [4.038, 2.951, 11.714], [6.632, 3.224, 19.168], [0.247, 6.65, 13.179], [7.359, 0.716, 12.199], [5.599, 2.681, 12.667], [6.918, 5.088, 9.72], [10.432, 4.507, 19.729], [1.018, 2.987, 17.56], [8.908, 8.658, 12.998], [4.426, 3.957, 15.36], [6.304, 3.314, 14.77], [9.493, 8.879, 16.589], [8.989, 3.399, 15.15], [2.572, 9.97, 11.848], [3.434, 3.384, 18.297], [7.136, 9.657, 13.638], [1.363, 6.194, 11.621], [3.453, 1.322, 16.138], [1.777, 5.322, 16.411], [9.138, 4.971, 13.526], [4.822, 8.317, 16.855]]}, "structure_after_r2SCAN": {"cell_angstrom": [10.5, 10.5, 29.0], "elements": "Si O Si O O O O O O Si O O Si O O O Si O O O Si O O O Si O O O O O Si O Si Si Si Si Si Si O O O O O Si Si O O O Si O O Si O Si Si O O Si O Si O O O O Si O O O O O Si O O Hf O O O O O O O O Hf Hf O Hf O O Hf O O O O O O O O O Hf Hf Hf Hf Hf Hf Hf O Hf O O O O O Hf Hf Hf Hf O O O Hf O O O Hf O O O Hf O O O O O Hf Hf O O O O Hf O Hf O O O O Ga O O O O O O O O O Ce Ce O Ce O Ce Ga O O Ce Ce", "tags": "00101001100001000111111100000101000011100011011011010110011001000110111021122122111211212121211222121211122111121121221122221122221212211212122111111111111111111111111", "positions_angstrom": [[4.132, 8.754, 5.78], [2.688, 8.373, 5.078], [1.604, 1.917, 13.419], [7.721, 10.191, 6.141], [0.279, 8.96, 14.424], [3.812, 10.216, 6.388], [1.936, 1.716, 5.898], [3.63, 1.265, 10.779], [5.751, 6.811, 11.253], [5.612, 3.394, 6.492], [0.353, 2.418, 7.988], [10.269, 0.332, 6.494], [8.254, 7.881, 8.315], [9.585, 2.88, 10.159], [8.756, 3.938, 7.75], [3.432, 5.638, 8.198], [9.342, 2.672, 8.581], [4.559, 4.023, 10.444], [2.022, 0.359, 13.656], [6.784, 2.557, 10.258], [4.228, 7.331, 11.286], [2.804, 2.917, 13.033], [0.475, 1.926, 12.236], [8.5, 2.136, 17.632], [0.407, 1.832, 6.45], [3.043, 1.366, 8.168], [9.001, 9.326, 8.298], [4.945, 4.82, 6.068], [0.233, 7.231, 5.399], [3.556, 7.765, 9.809], [9.237, 6.753, 5.838], [4.395, 8.796, 12.022], [8.638, 3.799, 6.123], [2.546, 6.866, 8.823], [3.883, 5.871, 6.643], [1.753, 7.31, 5.925], [10.312, 8.241, 13.048], [7.028, 2.185, 11.804], [1.531, 0.185, 9.95], [9.83, 2.774, 5.622], [2.514, 5.866, 5.748], [5.71, 3.415, 8.096], [5.469, 10.082, 16.906], [4.887, 0.731, 15.87], [7.04, 8.724, 5.922], [6.872, 5.191, 14.438], [1.034, 2.497, 14.832], [8.46, 1.379, 8.104], [5.921, 3.794, 9.623], [3.24, 6.483, 17.345], [4.424, 7.41, 6.668], [1.612, 6.39, 17.023], [5.634, 8.903, 5.118], [7.175, 6.295, 10.673], [7.038, 6.52, 15.347], [9.16, 6.843, 7.461], [8.917, 5.226, 5.41], [2.442, 1.473, 9.63], [7.934, 7.443, 9.821], [3.354, 1.25, 6.599], [6.888, 8.104, 7.443], [5.843, 1.92, 16.532], [7.098, 3.296, 5.826], [4.581, 2.198, 6.088], [8.854, 0.055, 7.254], [0.814, 8.641, 11.824], [1.771, 2.882, 10.129], [1.863, 7.658, 7.545], [8.093, 5.835, 11.914], [1.363, 6.348, 9.79], [0.438, 3.056, 11.045], [8.114, 7.74, 5.175], [8.973, 1.17, 23.591], [2.63, 3.303, 16.099], [7.802, 4.924, 19.978], [6.164, 1.167, 23.641], [8.974, 4.672, 23.588], [8.186, 9.935, 18.025], [1.234, 2.918, 21.829], [3.729, 8.168, 23.592], [2.668, 8.21, 20.048], [-0.196, 8.445, 19.455], [3.43, 10.032, 19.378], [10.268, 9.917, 23.218], [8.629, 6.802, 15.225], [1.3, 2.905, 19.256], [3.724, 1.175, 23.587], [4.976, 0.86, 19.274], [7.601, 1.169, 22.118], [5.002, 7.714, 18.841], [3.765, 6.418, 21.632], [8.099, 9.907, 15.173], [8.98, 8.17, 23.591], [1.175, 6.222, 18.597], [0.12, 0.127, 16.456], [3.721, 4.672, 23.592], [6.163, 4.668, 23.642], [3.759, 2.925, 21.632], [9.909, 2.013, 16.218], [5.018, 6.419, 23.218], [1.888, 9.788, 15.627], [2.353, 4.67, 22.116], [8.562, 3.019, 19.485], [9.824, 6.466, 19.561], [4.593, 3.154, 19.541], [6.484, 2.919, 21.828], [10.271, 6.419, 23.213], [0.441, 4.477, 11.808], [1.001, 7.79, 16.487], [10.293, 1.495, 19.564], [6.399, 6.402, 16.86], [9.01, 2.918, 21.634], [3.37, 6.403, 19.427], [6.701, 0.929, 18.167], [7.601, 4.669, 22.117], [6.749, 6.487, 18.98], [9.013, 9.917, 21.634], [0.914, 4.669, 23.639], [5.481, 0.571, 14.384], [9.396, 10.163, 19.609], [0.914, 1.168, 23.645], [6.17, 8.17, 23.643], [6.487, 9.918, 21.826], [5.013, 2.919, 23.216], [6.161, 7.756, 14.755], [7.636, 7.914, 20.049], [6.489, 6.42, 21.831], [5.021, 9.917, 23.216], [1.237, 9.919, 21.829], [3.764, 9.916, 21.635], [8.685, 6.617, 18.035], [9.014, 6.42, 21.631], [5.062, 5.143, 19.431], [2.356, 8.17, 22.118], [2.35, 1.169, 22.118], [7.773, 1.069, 20.032], [2.563, 4.483, 20.047], [1.24, 6.421, 21.824], [3.128, 6.421, 12.043], [10.264, 2.918, 23.218], [2.846, 9.586, 17.552], [7.606, 8.169, 22.119], [0.921, 8.167, 23.641], [2.417, 1.192, 19.963], [8.04, 3.134, 12.635], [3.391, 8.674, 15.036], [4.016, 2.859, 11.698], [6.461, 2.916, 18.916], [0.162, 6.618, 13.046], [7.313, 0.627, 12.044], [5.618, 2.592, 12.596], [6.861, 5.104, 9.648], [10.241, 4.208, 19.479], [0.846, 2.774, 17.328], [8.748, 8.55, 12.779], [4.384, 3.782, 15.302], [6.29, 3.135, 14.693], [9.308, 8.673, 16.354], [8.736, 3.233, 15.105], [2.535, 9.812, 11.62], [3.272, 3.106, 18.036], [6.93, 9.518, 13.392], [1.352, 6.147, 11.594], [3.297, 1.111, 15.909], [1.574, 5.066, 16.098], [9.118, 4.876, 13.462], [4.629, 8.028, 16.556]]}, "run_times": ["melt and quench of 2 cells with the learned potential PET-MAD, 64 runs (167 atoms): 2,063 to 5,001 s each on 4 vCPUs (AMD EPYC, Intel Xeon).", "r²SCAN relaxation, 128 runs (167 atoms): 434 to 13,799 s each on 16 vCPUs (AMD EPYC, Intel Xeon).", "HSE06 single point, 4 runs (167 atoms): 563 to 1,136 s each on 16 vCPUs (AMD EPYC, Intel Xeon)."]}